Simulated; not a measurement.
{"material": "amorphous SiO₂/largely crystalline HfO₂ with an oxide layer of 50% Tc and 50% Y, at 3.6×10¹⁴ cations/cm²", "family": "thinner and thicker dipole layers between amorphous silica and largely crystalline hafnia", "design": {"dopant": "Tc", "codopant": "Y", "share": 50, "cations": 4}, "added_cations_1e14_per_cm2": {"Tc": 1.81, "Y": 1.81}, "method": "Learned potentials made this structure. NEP89 quenched the two films, and PET-MAD relaxed them, and then, with every mass set to 25 u, melted the middle of the stack at 5000 K, held it at 3200 K for 4.5 ps, cooled it to 1400 K in 9 ps and then to 100 K, and relaxed it. r²SCAN at 500 eV (PAW, Γ point, dipole correction) then relaxed it for up to 12 steps, towards 0.12 eV/Å. Atoms tagged 0 stayed where the potentials put them, and those tagged 2 moved as one body. The undoped stacks' and crystalline oxides' values were calculated beforehand in the DFT code, with the same PAW files. A threshold shift is the vacuum step of a blank, which is the same stack with a layer of HfO₂, less this stack's. In trials with Tc alone, at eight cations a cell, no chain of bonds joined the silica to the hafnia in 8 of 11 cells. The shift of such a cell is that of two separate faces with the oxide between them, and not of a bonded gate stack. The blank's layer has as many cations as this one. What HSE06 adds to the blank is taken from a blank with eight. No cell was tested for whether bonds still join the silica to the hafnia.", "check_against_measurements": "At this dose the method failed its check. With La, Al and Y, mean shifts from the blank were 0.165 V off, where predicting no shift gives 0.166, though the three came out in the measured order. From the stack with no layer, which wasn't the check's zero, they were 0.05 V off. The measured values were interpolated or scaled from other doses, and the other elements and quantities are unchecked at this one. No measured shift was compared for Tc. Measured with Y alone, in other stacks: −0.14 V for 0.1 nm of its oxide, and −0.22 V for 0.7 nm (Zheng et al., IEEE Transactions on Electron Devices, 2022).", "limits": "There is no silicon channel, gate metal or fixed charge, and the layer was put at the interface by hand. The potentials have no explicit long-range electrostatics. PET-MAD's energies favour large dipoles more than r²SCAN's do, so it probably exaggerates differences between layers. The slab's free faces can set its gap. The melt's height is fixed by an assumed volume for each oxide, which the added thickness mostly repeats.", "note": "This is one small glass. Its step scatters from glass to glass by 0.6 to 1.2 V, depending on the layer, so only the mean of many is a prediction. A state's shares are as the DFT code divides it among the atoms, and another division would give other shares.", "zero_of_the_shifts": "The blank only adds HfO₂ to HfO₂, which should shift nothing, yet its vacuum step lies 0.21 ± 0.05 V from that of the stack with no layer, for an unknown cause. So the zero of these shifts is unsure by about that much, and those from the blank were mostly more negative than the measured ones.", "threshold_shift_of_all_cells_V": {"mean": -0.266, "standard_error": 0.083, "cells": 114, "mean_from_the_stack_with_no_layer": -0.044}, "left_out_of_the_mean_because": "the gap was under 0.2 eV", "r2SCAN": {"vacuum_step_hafnia_less_silica_eV": -1.897, "slab_gap_eV": 0.063, "highest_filled_state_shares": {"O": 0.95, "Si": 0.05, "Hf": 0.0, "Tc": 0.0, "Y": 0.0}, "lowest_empty_state_shares": {"O": 0.47, "Si": 0.0, "Hf": 0.04, "Tc": 0.5, "Y": 0.0}, "threshold_shift_V": 0.814, "largest_force_left_eV_per_angstrom": 0.119, "dopants": {"Tc": {"effective_coordination_number": 4.54, "oxygen_bond_angstrom": 1.777, "share_of_its_oxygens_on_Si": 0.1, "share_of_its_oxygens_on_Hf": 0.6}, "Y": {"effective_coordination_number": 4.38, "oxygen_bond_angstrom": 2.225, "share_of_its_oxygens_on_Si": 0.5, "share_of_its_oxygens_on_Hf": 0.6}}, "Si_O_Si_bridges": 45, "oxygens_on_one_Si": 6, "O_O_bonds": 0}, "structure_from_the_learned_potentials": {"cell_angstrom": [10.5, 10.5, 29.0], "elements": "O O Si Si Si Si O Si O O O Si O O O O O O O O Si Si Si Si O O O O O O O Si O O O O O O Si O Si O O O Si Si Si Si O O Si Si Si O O O Si O O O O O O Si Si Si O O O O O O Hf O O O Hf O Hf O O Hf Hf O Hf O O O O Hf O Hf Hf O O O O O O O O O O O O O O O O Hf O O Hf Hf O Hf O O O O Hf Hf Hf O Hf Hf Hf Hf O O O O O O Hf O O O O Hf Hf O O Hf O Tc O Y O O O O Y O O Tc O O", "tags": "01000011111001110101001001000010001001101101101111101111101100010011000011211122222122212221112211222121211111121222211212121221121122211211212111111111111111", "positions_angstrom": [[1.488, 1.186, 7.101], [3.644, 1.551, 9.861], [5.208, 3.607, 6.445], [2.001, 6.512, 8.666], [0.108, 1.765, 7.795], [2.524, 10.424, 6.875], [0.081, 3.421, 11.386], [8.55, 1.512, 13.112], [3.529, 3.215, 11.772], [4.079, 0.682, 12.322], [6.17, 9.697, 15.964], [10.142, 4.735, 8.095], [2.964, 9.984, 8.394], [9.568, 1.082, 11.892], [4.455, 9.591, 10.406], [5.689, 10.015, 13.478], [0.076, 7.246, 5.301], [9.124, 0.798, 16.704], [6.92, 10.474, 6.313], [4.044, 8.578, 17.938], [5.449, 0.636, 6.647], [6.545, 5.991, 6.586], [4.22, 4.661, 11.632], [3.738, 6.014, 6.31], [5.057, 3.62, 8.061], [6.655, 3.832, 10.112], [7.717, 6.801, 5.83], [5.443, 2.107, 5.968], [2.614, 6.814, 5.477], [1.752, 9.341, 5.943], [2.211, 7.094, 10.138], [5.653, 4.68, 9.124], [9.348, 0.839, 7.286], [1.266, 7.563, 7.67], [8.431, 7.618, 10.408], [9.539, 5.99, 7.275], [3.376, 6.123, 7.895], [4.312, 8.33, 12.488], [9.754, 4.776, 11.041], [9.103, 8.836, 6.416], [5.118, 9.688, 11.938], [0.134, 1.642, 9.42], [10.342, 3.314, 7.315], [9.14, 2.288, 14.393], [7.038, 3.892, 11.706], [9.23, 7.217, 6.23], [3.202, 1.695, 11.398], [6.686, 10.478, 14.639], [4.484, 5.191, 10.119], [9.299, 4.614, 9.476], [0.209, 1.861, 11.041], [4.172, 0.146, 9.272], [3.109, 8.203, 13.571], [8.372, 4.802, 11.892], [0.306, 5.931, 11.487], [1.765, 7.782, 12.716], [1.77, 6.598, 11.617], [7.96, 9.428, 8.51], [1.642, 1.342, 11.578], [6.705, 9.628, 11.123], [6.523, 4.466, 6.019], [3.907, 4.44, 5.882], [3.986, 0.092, 6.127], [7.678, 8.898, 10.054], [1.427, 7.761, 6.053], [8.323, 10.082, 7.084], [5.688, 4.588, 12.359], [3.024, 5.635, 12.178], [5.176, 6.732, 6.12], [1.083, 5.178, 8.706], [6.45, 5.825, 8.237], [5.37, 0.556, 8.267], [7.462, 1.987, 19.607], [2.943, 9.422, 14.566], [7.586, 4.326, 21.876], [9.314, 0.522, 19.865], [5.835, 9.766, 18.03], [9.444, 8.341, 19.799], [7.586, 8.107, 23.255], [0.591, 6.86, 21.674], [4.086, 4.332, 21.886], [5.836, 5.442, 22.16], [4.084, 8.11, 23.261], [7.394, 3.481, 18.15], [5.836, 0.198, 22.168], [0.586, 4.331, 21.886], [9.336, 1.561, 23.648], [4.112, 3.346, 18.049], [2.335, 1.566, 23.655], [4.086, 2.862, 23.279], [5.836, 1.563, 23.646], [0.582, 7.162, 19.571], [7.737, 7.277, 19.487], [2.463, 4.906, 16.361], [2.336, 9.258, 23.692], [2.336, 4.01, 23.699], [2.381, 0.443, 20.043], [2.228, 1.871, 15.143], [9.332, 4.006, 23.697], [0.589, 9.585, 21.876], [4.078, 1.613, 21.693], [5.924, 5.671, 19.855], [2.334, 6.816, 23.639], [2.368, 2.99, 19.852], [7.584, 1.608, 21.69], [0.596, 5.773, 18.119], [0.849, 0.656, 17.974], [3.346, 6.821, 14.542], [5.941, 4.767, 16.733], [7.792, 2.242, 16.352], [8.007, 6.091, 17.973], [4.074, 6.861, 21.675], [9.526, 9.84, 18.217], [0.588, 8.108, 23.26], [5.838, 9.254, 23.687], [2.336, 0.204, 22.173], [7.586, 9.581, 21.869], [2.364, 8.275, 19.835], [5.89, 8.254, 19.608], [4.084, 9.585, 21.876], [2.39, 9.724, 18.388], [0.586, 2.861, 23.28], [4.092, 1.798, 19.549], [9.337, 6.811, 23.628], [0.601, 1.934, 19.549], [9.336, 5.442, 22.16], [2.336, 5.448, 22.164], [4.14, 7.257, 19.56], [5.78, 0.48, 20.019], [5.839, 4.008, 23.698], [9.386, 5.776, 20.096], [9.333, 3.022, 19.649], [5.834, 6.814, 23.626], [0.588, 1.613, 21.693], [7.586, 2.859, 23.276], [2.291, 5.744, 20.077], [9.205, 3.684, 16.446], [9.335, 9.251, 23.685], [4.048, 5.75, 18.247], [9.327, 4.602, 18.246], [9.337, 0.198, 22.169], [0.659, 8.628, 17.955], [7.584, 6.854, 21.672], [2.284, 4.529, 18.468], [6.303, 1.555, 15.08], [5.571, 4.504, 18.329], [6.918, 1.08, 17.889], [3.905, 0.822, 14.704], [7.367, 2.426, 12.362], [8.083, 0.083, 13.812], [1.323, 4.68, 13.978], [0.75, 3.256, 17.948], [0.357, 2.135, 15.975], [4.001, 4.006, 14.349], [3.994, 0.578, 17.919], [2.779, 5.11, 14.696], [7.736, 8.934, 18.067], [5.722, 3.097, 19.825]]}, "structure_after_r2SCAN": {"cell_angstrom": [10.5, 10.5, 29.0], "elements": "O O Si Si Si Si O Si O O O Si O O O O O O O O Si Si Si Si O O O O O O O Si O O O O O O Si O Si O O O Si Si Si Si O O Si Si Si O O O Si O O O O O O Si Si Si O O O O O O Hf O O O Hf O Hf O O Hf Hf O Hf O O O O Hf O Hf Hf O O O O O O O O O O O O O O O O Hf O O Hf Hf O Hf O O O O Hf Hf Hf O Hf Hf Hf Hf O O O O O O Hf O O O O Hf Hf O O Hf O Tc O Y O O O O Y O O Tc O O", "tags": "01000011111001110101001001000010001001101101101111101111101100010011000011211122222122212221112211222121211111121222211212121221121122211211212111111111111111", "positions_angstrom": [[1.488, 1.186, 7.101], [3.661, 1.564, 9.848], [5.208, 3.607, 6.445], [2.001, 6.512, 8.666], [0.108, 1.765, 7.795], [2.524, 10.424, 6.875], [0.198, 3.508, 11.352], [8.652, 1.65, 13.027], [3.612, 3.247, 11.775], [4.181, 0.733, 12.3], [6.401, 9.941, 15.936], [10.142, 4.735, 8.095], [2.964, 9.984, 8.394], [9.643, 1.186, 11.828], [4.507, 9.621, 10.413], [5.856, 10.13, 13.44], [0.076, 7.246, 5.301], [9.424, 1.164, 16.534], [6.92, 10.474, 6.313], [4.328, 9.013, 17.815], [5.449, 0.636, 6.647], [6.545, 5.991, 6.586], [4.276, 4.699, 11.63], [3.738, 6.014, 6.31], [5.057, 3.62, 8.061], [6.682, 3.857, 10.098], [7.717, 6.801, 5.83], [5.443, 2.107, 5.968], [2.614, 6.814, 5.477], [1.752, 9.341, 5.943], [2.265, 7.097, 10.134], [5.653, 4.68, 9.124], [9.348, 0.839, 7.286], [1.266, 7.563, 7.67], [8.419, 7.574, 10.383], [9.539, 5.99, 7.275], [3.376, 6.123, 7.895], [4.451, 8.406, 12.502], [9.815, 4.839, 11.032], [9.103, 8.836, 6.416], [5.234, 9.755, 11.912], [0.198, 1.675, 9.411], [10.342, 3.314, 7.315], [9.249, 2.525, 14.254], [7.092, 3.959, 11.673], [9.23, 7.217, 6.23], [3.273, 1.734, 11.388], [6.859, 10.653, 14.564], [4.489, 5.213, 10.116], [9.314, 4.64, 9.489], [0.308, 1.944, 11.006], [4.172, 0.146, 9.272], [3.212, 8.327, 13.53], [8.438, 4.839, 11.895], [0.348, 6.009, 11.513], [1.872, 7.881, 12.677], [1.82, 6.66, 11.619], [7.96, 9.428, 8.51], [1.712, 1.408, 11.6], [6.78, 9.652, 11.102], [6.523, 4.466, 6.019], [3.907, 4.44, 5.882], [3.986, 0.092, 6.127], [7.705, 8.874, 10.028], [1.427, 7.761, 6.053], [8.323, 10.082, 7.084], [5.758, 4.676, 12.331], [3.058, 5.66, 12.226], [5.176, 6.732, 6.12], [1.083, 5.178, 8.706], [6.45, 5.825, 8.237], [5.37, 0.556, 8.267], [7.814, 2.441, 19.468], [3.068, 9.548, 14.527], [7.909, 4.787, 21.714], [9.616, 1.002, 19.706], [6.126, 10.18, 17.956], [9.782, 8.815, 19.663], [7.909, 8.568, 23.092], [0.914, 7.321, 21.511], [4.409, 4.793, 21.723], [6.16, 5.903, 21.997], [4.407, 8.571, 23.098], [7.624, 4.058, 18.119], [6.159, 0.659, 22.005], [0.909, 4.792, 21.723], [9.659, 2.022, 23.485], [4.498, 3.737, 17.861], [2.658, 2.027, 23.493], [4.409, 3.323, 23.116], [6.159, 2.024, 23.483], [0.89, 7.611, 19.412], [8.091, 7.734, 19.311], [2.814, 5.113, 16.278], [2.659, 9.719, 23.529], [2.659, 4.471, 23.536], [2.705, 0.905, 19.877], [2.48, 2.045, 15.108], [9.655, 4.467, 23.534], [0.912, 10.046, 21.713], [4.401, 2.074, 21.53], [6.337, 6.057, 19.62], [2.658, 7.276, 23.476], [2.69, 3.443, 19.676], [7.908, 2.069, 21.528], [0.941, 6.21, 17.949], [1.134, 1.1, 17.844], [3.47, 6.948, 14.476], [6.235, 5.281, 16.647], [8.053, 2.529, 16.08], [8.462, 6.648, 17.744], [4.397, 7.322, 21.512], [9.853, 10.28, 18.07], [0.911, 8.569, 23.098], [6.161, 9.715, 23.524], [2.659, 0.665, 22.01], [7.909, 10.042, 21.706], [2.646, 8.757, 19.702], [6.185, 8.633, 19.464], [4.407, 10.046, 21.713], [2.674, 10.168, 18.232], [0.909, 3.322, 23.117], [4.391, 2.207, 19.403], [9.66, 7.272, 23.465], [0.894, 2.394, 19.387], [9.659, 5.903, 21.997], [2.659, 5.909, 22.002], [4.388, 7.713, 19.412], [6.091, 0.903, 19.854], [6.162, 4.469, 23.535], [9.698, 6.227, 19.915], [9.631, 3.493, 19.455], [6.157, 7.275, 23.463], [0.911, 2.074, 21.53], [7.909, 3.32, 23.113], [2.595, 6.231, 19.918], [9.374, 4.026, 16.32], [9.658, 9.712, 23.523], [4.36, 6.149, 18.166], [9.665, 5.076, 18.031], [9.66, 0.659, 22.006], [0.974, 9.056, 17.789], [7.907, 7.316, 21.509], [2.584, 4.971, 18.336], [6.486, 1.746, 14.944], [5.894, 4.876, 18.238], [7.212, 1.585, 17.735], [4.096, 0.93, 14.661], [7.413, 2.481, 12.305], [8.276, 0.236, 13.794], [1.406, 4.695, 14.088], [1.034, 3.702, 17.775], [0.623, 2.548, 15.81], [4.155, 4.123, 14.234], [4.301, 1.013, 17.755], [2.94, 5.225, 14.579], [8.04, 9.43, 17.99], [6.01, 3.509, 19.739]]}, "run_times": ["melt and quench of 2 cells with the learned potential PET-MAD, 64 runs (158 atoms): 2,080 to 5,128 s each on 4 vCPUs (AMD EPYC, Intel Xeon).", "r²SCAN relaxation, 128 runs (158 atoms): 125 to 677 s each on 16 vCPUs (AMD EPYC, Intel Xeon).", "HSE06 single point, 3 runs (158 atoms): 720 to 1,061 s each on 16 vCPUs (AMD EPYC)."]}